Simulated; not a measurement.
{"formula": "Mg3Mn4S8", "space_group": "C2/m", "property": "magnetic moments under pressure", "method": {"name": "r²SCAN, from cells of slightly less and more volume with the shape and atoms relaxed, at 0 K", "program": "dft", "known_error": "In our tests of r²SCAN on three strongly magnetic metals, the net moment's fall with pressure was within 12% of the measured one in two of them, but three times too small in YFe₂, and in 29 crystals whose d ln m/d ln V was 1 or more, another meta-GGA found no magnetic order in half, and typically differed by a factor of two in the rest."}, "notes": ["The remaining notes are on the crystal's structure and ground state.", "Without a U, r²SCAN can turn an insulating sulfide or selenide with moments into a metal, as r²SCAN did GaV₄S₈ in our tests, though most such metals had no gap in HSE06 either.", "r²SCAN can give a metal moments that are too large, or that the real one lacks, and can choose the wrong order."], "caution": "The crystal's structure or ground state is in some doubt; see the notes after the results.", "values": {"log_moment_slope_with_log_volume": 0.2, "hydrostatic_bulk_modulus_GPa": 72.7}, "structure": {"cell": {"a": 10.265, "b": 10.258, "c": 7.263, "beta": 134.92}, "sites": [["Mg", "2a", 0, 0, 0], ["Mg", "4e", 0.25, 0.25, 0], ["Mn", "2b", 0, 0.5, 0], ["Mn", "2d", 0, 0.5, 0.5], ["Mn", "4f", 0.25, 0.25, 0.5], ["S", "4g", 0, 0.2501, 0], ["S", "4h", 0, 0.2603, 0.5], ["S", "4i", 0.2609, 0, 0.4998], ["S", "4i", 0.2678, 0, 0.0342]], "relaxed_in": "r²SCAN", "starting_structure": "a calculated one from the Alexandria database"}, "ground_state": {"method": "r²SCAN", "program": "dft", "energy_above_hull_meV_per_atom": 34, "magnetic_order": "ferrimagnetic", "kind_of_order_is_decided_in_this_method": false}, "notes_on_the_results": {"notes": ["With 2% less and more volume (steps of 0.02 in ln V), and the shape and atoms relaxed, in the same magnetic order, the pressure changes by +1.51 and −1.40 GPa, which is a bulk modulus of 72.7 GPa. Each 1% of volume changes a by 0.34%, b by 0.33% and c by 0.33%, and the angles too.", "The integral of the spin density's size, which is 1.22 μB per atom, changes by −0.41% when squeezed and by +0.40% when stretched, so d ln m/d ln V is 0.20. The net moment doesn't change.", "The remaining notes are on the crystal's structure and ground state.", "The magnetic order is undecided, since the lowest states are too close to rank with confidence."]}, "run_times": {"this_property": ["r²SCAN relaxation in a fixed cell, 7 runs (15 atoms, 7×7×7 k-mesh, spin-polarised): from 32 s (1 step) to 73 s (4 steps) on 16 vCPUs (AMD EPYC), summing to 6.3 min."]}}